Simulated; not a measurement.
{"formula": "BaTiO3", "space_group": "P4mm", "property": "point defect", "of": {"defect": "interstitial H"}, "method": {"name": "r²SCAN supercell at one k-point, searched from several starting structures in PBEsol, corrected for its size, and set against HSE06's band edges, with the energies of the states that are stable or nearly so from a larger supercell of 130 atoms", "program": "VASP 6.6.1, with our DFT code for the band edges and the permittivity, and pydefect 0.10.1 for the correction", "known_error": "Hydrogen's levels were 0.07 eV from measured ones on average in eight semiconductors, though in wide gaps it came out deep where a shallow state is also seen; formation energies were 0.5 eV off for Schottky and Frenkel pairs, nearly all in halides, and a like calculation of neutral oxygen vacancies was 0.8 eV off; those tests had no larger supercell."}, "notes": ["Charges from +1 to −1 were calculated, in a supercell of 60 atoms whose images lie 9.8 Å apart. There, at one mean-value k-point, away from Γ, VASP relaxed 16 defect structures with PBEsol, and then, with r²SCAN, the best at each charge that the defect held. A relaxation stops, often at its first step in the second functional, once it is predicted to gain under 4 meV more in the first or 8 meV in the second, and that gain is counted. One that runs out of steps may have up to 50 meV left. The size correction (after Kumagai and Oba) uses a static permittivity taken as 21 to over 200 by axis. In our DFT code's perturbation theory with r²SCAN a polar vibration is imaginary, at 129i cm⁻¹, so the crystal has no static permittivity of its own, and that vibration is taken as real and very soft.", "Only its likeliest places were calculated, so a lower one may have been missed. Only the nearest neighbours are listed, so longer bonds may be left out. In such a compound of Ti, HSE06's gap may be too wide as well as too narrow, and the levels' depths err with it. The edges' error also passes into the formation energies of charged states, and of those with a shallow or localised carrier.", "The remaining notes are on the crystal's structure and ground state.", "The gap in r²SCAN is typically 20 to 30% too narrow, by our tests."], "caution": "Some of these results are doubtful; see the notes after them.", "structure": {"cell": {"a": 3.972, "c": 4.113}, "sites": [["Ba", "1a", 0, 0, 0], ["Ti", "1b", 0.5, 0.5, 0.4819], ["O", "1b", 0.5, 0.5, 0.0391], ["O", "2c", 0.5, 0, 0.5222]], "relaxed_in": "r²SCAN", "starting_structure": "a measured one from the Crystallography Open Database"}, "values": {"host_band_gap_eV": 3.31, "stable_charges": [1, 0], "transition_levels": [{"charges": "+1/0", "above_valence_band_eV": 3.31, "below_conduction_band_eV": 0.0, "kind": "shallow donor"}], "formation_energy_with_fermi_level_at_valence_band_top_eV": {"+1": -1.27, "0": 2.04}, "formation_energy_with_fermi_level_in_mid_gap_eV": 0.38, "growth_for_these_energies": {"favours_the_defect": "most", "chemical_potentials_from_elements_at_0_K_eV": {"H": -0.71}, "in_equilibrium_with": ["H₂ gas at 1000 K and 1 bar"]}}, "ground_state": {"method": "r²SCAN", "program": "our DFT code", "energy_above_hull_meV_per_atom": 0, "magnetic_order": "none"}, "notes_on_the_results": {"notes": ["By its imaginary polar vibration the perfect crystal would distort at 0 K, and these numbers are for the undistorted form.", "Aligned by the mean electrostatic potential, HSE06's valence-band top lies 0.71 eV below r²SCAN's, and its conduction-band bottom 0.42 eV above r²SCAN's, whose gap is 2.18 eV with the supercell's settings. Unless it is said below, a deep level stays put while those edges move, so its depth changes by that edge's shift.", "With r²SCAN, VASP also relaxed the states that are stable or nearly so in a larger supercell, of 130 atoms whose images lie 12.6 Å apart, and corrected them likewise. That changed their energies by −0.04 eV at +1. The results include those changes, while the structures and any other state's energy are the first cell's. Counting from the valence-band top, the first cell alone gave (+1/0) shallow, under 0.01 eV from the conduction-band bottom by a hydrogen-like model.", "The level (+1/0) is shallow: no deeper state of its electron was found by a search that began in PBEsol, and a hydrogen-like model with a calculated band mass of 0.67 free-electron masses binds it by under 0.01 eV.", "At a charge of +1, it has 1 O at 0.97 Å.", "With the Fermi level at the valence-band top, the formation energy is 6.57 eV at a charge of −1. By these runs that charge is never stable, and in a larger cell the defect may not keep it.", "H₂ is taken as no richer than at 1000 K and 1 bar, and all else is at 0 K. Steam and hydrogen's other gaseous compounds are counted only as solids at 0 K, so in a crystal that hydrogen reduces easily the true formation energy is higher. With the Fermi level less than 1.27 eV above the valence-band top its energy is below zero, so it would form until it had pushed the Fermi level back.", "Another form of this crystal is 2 meV per atom lower, so this one may be unstable to a distortion that this supercell can't hold."]}, "run_times": {"this_property": ["Our DFT code, r²SCAN single point (5 atoms, 128 k-points): 5 s on 4 vCPUs (AMD EPYC).", "Our DFT code, HSE06 single point (5 atoms, 128 k-points): 11 s on 16 vCPUs (AMD EPYC).", "Our DFT code, r²SCAN single point with band energies (5 atoms, 250 k-points, bands at 4 k-points): 5 s on 4 vCPUs (AMD EPYC).", "Our DFT code, r²SCAN DFPT Γ-point phonons, permittivity and Born charges with their ground state (5 atoms, 250 k-points, further k-points of its own for the field's response): 31 s on 4 vCPUs (Intel Xeon).", "pydefect, finite-size charge corrections, 21 runs: 2 to 4 s each on 4 vCPUs, summing to 54 s.", "Its runs, timed or not, include those on the perfect crystal, and any on an element, but not those behind its hull of competing phases."]}}